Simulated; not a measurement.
{"formula": "Ti5MnIr6", "space_group": "P2/m", "property": "relaxed structure and formation energy", "method": {"name": "r²SCAN", "program": "dft", "known_error": "On magnetic metals in our tests, it missed measured formation enthalpies by 0.08 eV per atom and volumes by 2% on average. Its competing phases and elements may have used any of our builds. Put on one zero, their energies agreed within 0.13 meV per atom in nine of ten, but about one magnetic run in fifty ended in another state."}, "notes": ["A learned potential took the relaxation's first steps, and DFT finished it. No distortion of lower symmetry was looked for, except any that an order of spins or orbitals brings, so the crystal may be unstable against one.", "The values with spin–orbit coupling rest on a further run, with no atom moved and the spins started along c. All the others leave it out.", "The hull is built from a list of measured and predicted phases of these elements, in the same method. Most of those were relaxed by a learned potential and then loosely by DFT, which in a few left the potential's cell as it was.", "In our tests the cohesive energies of 22 transition metals missed by 0.4 eV per atom on average, and a compound carries its elements' errors in proportion.", "The states at the Fermi level are averaged over about 0.1 eV.", "A label such as Ti1 counts that element's sites, in the structure's order.", "The formation energy is relative to ω-Ti (lower in r²SCAN than its usual form), antiferromagnetic δ-Mn (lower in r²SCAN than its usual form) and fcc Ir.", "r²SCAN can give a metal moments that are too large, or that the real one lacks, and can choose the wrong order."], "values": {"formation_energy_eV_per_atom": -0.89, "energy_above_hull_meV_per_atom": 7, "cohesive_energy_eV_per_atom": 6.67, "band_gap_eV": 0.0, "states_at_fermi_level_per_eV_per_atom": 0.65, "unenhanced_sommerfeld_coefficient_mJ_per_K2_per_mol_of_atoms": 1.54, "density_g_per_cm3": 13.59, "volume_Å3_per_atom": 14.74, "magnetic_order": "antiferromagnetic", "kind_of_order_is_decided_in_this_method": true, "net_moment_μB_per_formula_unit": 0.0, "formation_energy_with_spin_orbit_eV_per_atom": -0.883, "band_gap_with_spin_orbit_eV": 0.0, "states_at_fermi_level_with_spin_orbit_per_eV_per_atom": 0.65, "dimensions_of_bonding": 3, "is_polar": false, "nearest_neighbours_Å": {"Ti–Ir": 2.63, "Mn–Ir": 2.69}, "neighbours": {"Ti1": "8 Ir (4 at 2.68 and 4 at 2.78 Å), 2 Ti at 2.85 Å and 2 Mn at 2.93 Å [cuboctahedron]", "Ti2": "8 Ir (2 at 2.63, 4 at 2.68 and 2 at 2.71 Å) and 5 Ti at 2.85 to 3.31 Å", "Ti3": "8 Ir at 2.65 to 2.70 Å, 1 Mn at 2.80 Å and 4 Ti (2 at 2.93, 1 at 3.21 and 1 at 3.36 Å)", "Mn": "8 Ir (4 at 2.69 and 4 at 2.77 Å) and 4 Ti (2 at 2.80 and 2 at 2.93 Å) [cuboctahedron]", "Ir1": "6 Ti (2 at 2.65 and 4 at 2.68 Å), 2 Mn at 2.69 Å and 4 Ir (1 at 2.91, 2 at 2.92 and 1 at 2.95 Å) [cuboctahedron]", "Ir2": "7 Ti at 2.63 to 2.78 Å, 1 Mn at 2.77 Å and 4 Ir (2 at 2.92, 1 at 2.94 and 1 at 2.97 Å)"}, "lowest_mixture_of_other_formulas": [{"formula": "TiIr", "space_group": "Cmmm", "share_of_atoms": 0.667, "formation_energy_eV_per_atom": -0.957, "structure_is_from": "OQMD"}, {"formula": "TiMnIr2", "space_group": "Fm-3m", "share_of_atoms": 0.333, "formation_energy_eV_per_atom": -0.777, "structure_is_from": "the Materials Project"}], "energy_above_that_mixture_meV_per_atom": 7}, "structure": {"cell": {"a": 4.51, "b": 5.862, "c": 6.799, "beta": 100.19}, "sites": [["Ti", "1a", 0, 0, 0], ["Ti", "2m", 0.3121, 0, 0.6702], ["Ti", "2n", 0.3096, 0.5, 0.6783], ["Mn", "1b", 0, 0.5, 0], ["Ir", "2j", 0.5, 0.2485, 0], ["Ir", "4o", 0.1956, 0.2511, 0.3456]], "relaxed_in": "r²SCAN", "before_relaxation": {"source": "a calculated one from the Alexandria database", "space_group": "P2/m", "cell": {"a": 4.547, "b": 5.871, "c": 6.802, "beta": 99.71}, "sites": [["Ti", "1a", 0, 0, 0], ["Ti", "2m", 0.3102, 0, 0.67], ["Ti", "2n", 0.3054, 0.5, 0.6786], ["Mn", "1b", 0, 0.5, 0], ["Ir", "2j", 0.5, 0.2494, 0], ["Ir", "4o", 0.1964, 0.2518, 0.3437]]}}, "notes_on_the_results": {"notes": ["Another structure of this formula, one built by analogy with a form of Ti₅VIr₆, in space group Immm, lies 2 meV per atom below the crystal, which counts as a tie, and has nearly the same volume.", "The relaxed crystal is itself among the listed phases, one from Alexandria."]}, "run_times": {"relaxation_and_ground_state": ["The learned potential PET-OMat, first guess at the structure, which DFT may not use (12 atoms): 15 s on 4 vCPUs (Intel Xeon).", "r²SCAN single point, 4 runs (12 atoms, spin-polarised): from 14 s (54 k-points) to 63 s (288 k-points, light settings) on 4 vCPUs, summing to 2.8 min.", "r²SCAN single point, 6 runs (spin-polarised): from 20 s (24 atoms, 144 k-points, light settings) to 95 s (24 atoms, 270 k-points) on 16 vCPUs, summing to 3.7 min.", "r²SCAN single point, 3 runs (24 atoms, spin-polarised, light settings): from 3 s to 3 s (both of those: 144 k-points) on one H100 GPU, summing to 10 s.", "r²SCAN relaxation, 3 runs (spin-polarised): from 30 s (12 atoms, 240 k-points, 6 steps) to 1.7 min (24 atoms, 270 k-points, 4 steps) on 16 vCPUs, summing to 3.2 min.", "r²SCAN relaxation (12 atoms, 528 k-points, spin-polarised, 4 steps): 5 s on one H100 GPU.", "r²SCAN relaxation (24 atoms, 120 k-points, spin-polarised, 5 steps): 9.5 min on 16 vCPUs (AMD EPYC).", "r²SCAN relaxation (24 atoms, 270 k-points, spin-polarised, 4 steps): 6.4 min on one H100 GPU.", "r²SCAN single point, 2 runs (24 atoms, 270 k-points, spin-polarised): 4.7 to 5.5 min each on 32 vCPUs (Intel Xeon).", "r²SCAN single point with band energies (24 atoms, 270 k-points, bands at 176 k-points, spin-polarised): 2.3 min on 16 vCPUs (AMD EPYC).", "r²SCAN single point with density of states (24 atoms, 64 k-points, 512-point k-mesh for the density of states, spin-polarised): 48 s on 16 vCPUs (AMD EPYC).", "r²SCAN+SOC single point with density of states (24 atoms, 64 k-points, 512-point k-mesh for the density of states): 4.1 min on 16 vCPUs (AMD EPYC).", "Together these used 12 vCPU-hours and 6.6 min of an H100."]}}